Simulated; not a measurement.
{"formula": "Co3Ni12Ga", "space_group": "P4/mmm", "property": "magnetocrystalline anisotropy and orbital moments", "method": {"name": "r²SCAN with spin–orbit coupling, in the projected form, by second variation, summed by tetrahedra, without the spins' canting", "program": "dft", "known_error": "On 20 ferromagnetic metals in our tests, given their measured structures and orders, it had the measured easy direction for 16 and the anisotropy constant within a factor of two for 10, but another order can reverse its sign. r²SCAN has no unique form for spins that can tilt. On 60 random magnets with small cells, in the DFT code but with smearing, older PAW data and coarser k-meshes, the spin–orbit part in its multicollinear form, which we trust less, differed from the projected form's by a median of 21%, and had the other sign for 6."}, "notes": ["These values belong to the calculated collinear order, which may well not be the real one, and another order would have others.", "The anisotropy field is 2K/M, the magnetic hardness is √(K/μ₀M²), and the bound on the energy product is for a coercivity as large as that field.", "The anisotropy is for 0 K, and includes the dipolar energy. We haven't tested the orbital moments against measurements.", "An element's sites are numbered as they come in the structure.", "The remaining notes are on the crystal's structure and ground state.", "r²SCAN puts the magnetic metals Cr, Fe and Co too low in energy beside many of their compounds, so one that has been made can seem unstable, most of all where that element is among its competing phases.", "r²SCAN can give a metal moments that are too large, or that the real one lacks, and can choose the wrong order."], "caution": "The crystal's structure or ground state is in some doubt; see the notes after the results.", "values": {"anisotropy_constant_MJ_per_m3": 0.46, "anisotropy_energy_meV_per_magnetic_atom": 0.035, "easy_axis": "c", "direction_is_clear_of_the_k_point_error": true, "anisotropy_field_T": 1.2, "magnetic_hardness_parameter": 0.81, "bound_on_the_energy_product_kJ_per_m3": 176, "spin_magnetisation_T": 0.94, "orbital_moments_μB": {"spins along c": {"Co1": 0.076, "Co2": 0.085, "Ni1": 0.052, "Ni2": 0.018, "Ni3": 0.058, "Ni4": 0.049, "Ni5": 0.039}, "spins along a": {"Co1": 0.08, "Co2": 0.085, "Ni1": 0.047, "Ni2": 0.031, "Ni3": 0.046, "Ni4": 0.047, "Ni5": 0.035}}}, "structure": {"cell": {"a": 3.492, "c": 14.092}, "sites": [["Co", "1a", 0, 0, 0], ["Co", "2g", 0, 0, 0.2485], ["Ni", "1c", 0.5, 0.5, 0], ["Ni", "1d", 0.5, 0.5, 0.5], ["Ni", "2h", 0.5, 0.5, 0.2486], ["Ni", "4i", 0, 0.5, 0.1241], ["Ni", "4i", 0, 0.5, 0.3716], ["Ga", "1b", 0, 0, 0.5]], "relaxed_in": "r²SCAN", "starting_structure": "a calculated one from the Alexandria database"}, "ground_state": {"method": "r²SCAN", "program": "dft", "energy_above_hull_meV_per_atom": 21, "magnetic_order": "ferromagnetic", "kind_of_order_is_decided_in_this_method": false}, "notes_on_the_results": {"notes": ["Spin–orbit coupling is added to the collinear state by second variation. In r²SCAN the spin moments within atomic spheres are Co1 2.08, Co2 2.07, Ni1 0.80, Ni2 0.49, Ni3 0.84, Ni4 0.81, Ni5 0.64, Ga −0.03 μB. The magnetic atoms are taken to be those of Co1, Co2, Ni1, Ni3, Ni4 and Ni5.", "The easy axis is c. Spins at right angles to it, along a, cost 0.0354 meV per magnetic atom more, so K = 0.46 MJ/m³, to within about 0.02 from the k-points and how they are summed.", "In meV per magnetic atom, the energy along a less that along c is made of +0.0373 from spin–orbit coupling in second variation with smearing, +0.0016 from removing the smearing and −0.0035 from the dipolar fields between the atoms (without a sample's shape). Half the change in each element's spin–orbit energy is Co −0.0326, Ni +0.0698, Ga −0.0003. That splits what two elements cause together equally between them, and would add up to the first part if second order were exact.", "Orbital moments are means over a site's atoms, projected on orthogonalised (Löwdin) atomic orbitals, in second variation, and positive where parallel to the atom's spin.", "The dipolar part is summed over the spin density of the run without spin–orbit coupling. It leaves out each atom's field on itself, taking an atom to be all the points that lie nearest to it.", "In its projected form, r²SCAN sees the spin density only along the direction that is being tested, so a tilt of the spins away from that direction has no exchange field. Symmetry lets the spins cant when they lie along some of these directions. The projected form leaves out the energy of that canting, which can exceed the whole anisotropy, and reverse its sign.", "The finest k-mesh has 2,904 points. The directions' energies are summed on it by tetrahedra, which have no smearing but converge more slowly with the k-mesh. The density, the spin and orbital moments and the elements' shares have a Gaussian smearing of 0.1 eV. The PAW data and the cutoff, of 561 eV, are the defaults of the DFT code.", "The remaining notes are on the crystal's structure and ground state.", "The magnetic order is undecided, since the lowest states are too close to rank with confidence."]}, "run_times": {"this_property": ["r²SCAN single point (16 atoms, 363 k-points, spin-polarised): 27 s on 8 vCPUs (Intel Xeon).", "NumPy and SciPy, dipolar sum over the spin density: 4 s on 8 vCPUs (Intel Xeon).", "r²SCAN single point with force-theorem magnetic anisotropy, continued from the converged state (16 atoms, 363 k-points, 2,904-point k-mesh for the non-self-consistent bands, spin-polarised): 6.1 min on 8 vCPUs (Intel Xeon).", "Together these used 53 vCPU-minutes."]}}